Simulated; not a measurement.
{"formula": "Cu3Ga3Te4Se2", "space_group": "C2", "property": "band gap", "method": {"name": "HSE06, without phonons or spin–orbit coupling, but for the values that name the coupling", "program": "dft", "known_error": "In our tests on 80 compounds of Cu or Ag, HSE06 missed the measured gap by 0.35 eV on average, and was usually too narrow."}, "notes": ["The change that spin–orbit coupling makes to the gap is from HSE06 made self-consistent with it.", "HSE06's band edges weren't searched for again with the coupling, so its gap with that may really be narrower."], "caution": "The crystal's structure or ground state is in some doubt; see the notes after the results.", "values": {"band_gap_eV": 1.31, "gap_type": "direct", "valence_top_at": "Γ", "conduction_bottom_at": "Γ", "least_direct_gap_eV": 1.31, "band_gap_with_spin_orbit_eV": 1.11, "least_direct_gap_with_spin_orbit_eV": 1.11}, "structure": {"cell": {"a": 35.382, "b": 5.875, "c": 5.86, "beta": 99.27}, "sites": [["Cu", "4c", 0.0363, 0, 0.2854], ["Cu", "4c", 0.1253, 0.5145, 0.3844], ["Cu", "4c", 0.2057, 0.5201, 0.9399], ["Ga", "4c", 0.0385, 0.498, 0.7887], ["Ga", "4c", 0.1246, 0.9961, 0.865], ["Ga", "4c", 0.2066, 0.9907, 0.4686], ["Te", "4c", 0.0812, 0.2501, 0.5629], ["Te", "4c", 0.0811, 0.7529, 0.0913], ["Te", "4c", 0.1663, 0.2633, 0.1652], ["Te", "4c", 0.2499, 0.2538, 0.7637], ["Se", "2a", 0, 0.2501, 0], ["Se", "2b", 0, 0.7478, 0.5], ["Se", "4c", 0.1649, 0.7494, 0.6637]], "relaxed_in": "r²SCAN+rVV10", "starting_structure": "a calculated one from the Materials Project"}, "ground_state": {"method": "r²SCAN+rVV10", "program": "dft", "energy_above_hull_meV_per_atom": 17, "band_gap_eV": 0.65, "band_gap_with_spin_orbit_eV": 0.52, "magnetic_order": "none"}, "notes_on_the_results": {"notes": ["The remaining notes are on the crystal's structure and ground state.", "The ground state's band edges weren't searched for again with spin–orbit coupling, so its gap with that may be too wide."]}, "run_times": {"this_property": ["HSE06 single point with band energies (24 atoms, 25 k-points, bands at 2 k-points): 66 s on 32 vCPUs (AMD EPYC).", "HSE06 single point (24 atoms, 9 k-points): 17 s on 16 vCPUs (AMD EPYC).", "HSE06+SOC single point (24 atoms, 9 k-points): 2.5 min on 32 vCPUs (AMD EPYC).", "Together these used 2.0 vCPU-hours."]}}